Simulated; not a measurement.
{"formula": "Zr2MoO4(PO4)2", "space_group": "Pbcn", "property": "electric field gradients and quadrupole couplings", "method": {"name": "r²SCAN", "program": "dft", "known_error": "In our tests on 74 crystals, 83 quadrupole couplings of various elements lay typically 10% from the measured ones, and within 25% four times in five, though small ones can be far off."}, "notes": ["The gradients are for atoms at rest. Vzz is the tensor's principal value of largest size. A coupling is the size of eQVzz/h, for the isotope's tabulated quadrupole moment Q (Stone, IAEA, INDC(NDS)-0833, 2021). A site's number counts its element's sites in the structure's order.", "The remaining notes are on the crystal's structure and ground state.", "In a wide-gap oxide of Ti, V, Nb, Ta, Mo or W, the gap in r²SCAN is typically 0 to 15% below the measured edge of absorption, by our tests."], "caution": "Some of these results are doubtful; see the notes after them.", "structure": {"cell": {"a": 12.383, "b": 9.231, "c": 9.392}, "sites": [["Zr", "8d", 0.1301, 0.2263, 0.0473], ["Mo", "4c", 0, 0.5377, 0.25], ["P", "8d", 0.1436, 0.1164, 0.3942], ["O", "8d", 0.0284, 0.1699, 0.4173], ["O", "8d", 0.0693, 0.3514, 0.8723], ["O", "8d", 0.0935, 0.4263, 0.1609], ["O", "8d", 0.1514, 0.0457, 0.9278], ["O", "8d", 0.1762, 0.141, 0.2382], ["O", "8d", 0.2202, 0.1992, 0.493]], "relaxed_in": "r²SCAN", "starting_structure": "a calculated one from the Materials Project"}, "values": {"sites": {"Zr": {"Vzz_1e21_V_per_m2": -5.31, "asymmetry": 0.2, "isotope": "91Zr", "quadrupole_coupling_size_MHz": 22.6, "highest_NQR_line_MHz": 6.73}, "Mo": {"Vzz_1e21_V_per_m2": 1.41, "asymmetry": 0.43, "isotope": "95Mo", "quadrupole_coupling_size_MHz": 0.752, "highest_NQR_line_MHz": 0.218}, "P": {"Vzz_1e21_V_per_m2": 0.4, "asymmetry": 0.91}, "O1": {"Vzz_1e21_V_per_m2": 9.35, "asymmetry": 0.03, "Vzz_axis": "towards a neighbouring P", "isotope": "17O", "quadrupole_coupling_size_MHz": 5.79, "highest_NQR_line_MHz": 1.74}, "O2": {"Vzz_1e21_V_per_m2": 3.36, "asymmetry": 0.09, "Vzz_axis": "towards a neighbouring Mo", "isotope": "17O", "quadrupole_coupling_size_MHz": 2.08, "highest_NQR_line_MHz": 0.623}, "O3": {"Vzz_1e21_V_per_m2": 2.85, "asymmetry": 0.06, "Vzz_axis": "towards a neighbouring Mo", "isotope": "17O", "quadrupole_coupling_size_MHz": 1.76, "highest_NQR_line_MHz": 0.529}, "O4": {"Vzz_1e21_V_per_m2": 9.23, "asymmetry": 0.09, "Vzz_axis": "towards a neighbouring P", "isotope": "17O", "quadrupole_coupling_size_MHz": 5.71, "highest_NQR_line_MHz": 1.71}, "O5": {"Vzz_1e21_V_per_m2": 9.07, "asymmetry": 0.05, "Vzz_axis": "towards a neighbouring P", "isotope": "17O", "quadrupole_coupling_size_MHz": 5.61, "highest_NQR_line_MHz": 1.68}, "O6": {"Vzz_1e21_V_per_m2": 8.94, "asymmetry": 0.07, "Vzz_axis": "towards a neighbouring P", "isotope": "17O", "quadrupole_coupling_size_MHz": 5.54, "highest_NQR_line_MHz": 1.66}}}, "ground_state": {"method": "r²SCAN", "program": "dft", "energy_above_hull_meV_per_atom": 0, "magnetic_order": "none"}, "notes_on_the_results": {"notes": ["By Löwdin's projections, O1's p orbital along the axis of Vzz holds 1.55 electrons, and the two across it 1.78 each on average; O4's p orbital along the axis of Vzz holds 1.54 electrons, and the two across it 1.77 each on average; O5's p orbital along the axis of Vzz holds 1.55 electrons, and the two across it 1.77 each on average. These counts move charge from anions to cations, so they compare only between sites with like neighbours, and to about 0.03 electron. In our tests such counts followed large changes of a gradient, but not always those of about 10%.", "Where the asymmetry is near 1, Vzz's sign and axis say little."]}, "run_times": {"this_property": ["r²SCAN single point with electric field gradients (68 atoms, 36 k-points): 36 s on 16 vCPUs (AMD EPYC).", "r²SCAN single point (68 atoms, 36 k-points): 57 s on 16 vCPUs (AMD EPYC).", "Together these used 25 vCPU-minutes."]}}